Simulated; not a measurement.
{"formula": "LaPt3P", "space_group": "I4mm", "property": "relaxed structure and formation energy", "method": {"name": "r²SCAN", "program": "our DFT code", "known_error": "On compounds other than oxides and halides in our tests, it missed measured formation enthalpies by 0.06 eV per atom and volumes by 1.6% on average. Its competing phases and elements may have used one too. Put on one zero, their energies agreed within 0.13 meV per atom in nine of ten, but about one magnetic run in fifty ended in another state."}, "notes": ["A learned potential took the relaxation's first steps, and DFT finished it. No distortion of lower symmetry was looked for, except any that an order of spins or orbitals brings, so the crystal may be unstable against one.", "The values with spin–orbit coupling rest on a further run, with no atom moved. All the others leave it out. In our tests on six compounds, our DFT code and VASP differed by 0.01 eV per atom on average in the coupling's effect on the formation energy.", "The hull is built from a list of measured and predicted phases of these elements, in the same method. Most of those were relaxed by a learned potential and then loosely by DFT, which in a few left the potential's cell as it was.", "In our tests the cohesive energies of 22 transition metals missed by 0.4 eV per atom on average, and a compound carries its elements' errors in proportion.", "The states at the Fermi level are averaged over about 0.1 eV.", "A label such as Pt1 counts that element's sites, in the structure's order.", "The formation energy is relative to double hcp La, fcc Pt and black P (measured enthalpies usually start from red P or else from white P, which lies higher)."], "structure": {"cell": {"a": 4.082, "c": 11.003}, "sites": [["La", "2a", 0, 0, 0], ["Pt", "2a", 0, 0, 0.4205], ["Pt", "4b", 0, 0.5, 0.2407], ["P", "2a", 0, 0, 0.6294]], "relaxed_in": "r²SCAN", "before_relaxation": {"source": "a calculated one from the Alexandria database", "space_group": "I4mm", "cell": {"a": 4.103, "c": 11.049}, "sites": [["La", "2a", 0, 0, 0], ["Pt", "2a", 0, 0, 0.4195], ["Pt", "4b", 0, 0.5, 0.2405], ["P", "2a", 0, 0, 0.6284]]}}, "values": {"formation_energy_eV_per_atom": -1.112, "energy_above_hull_meV_per_atom": 33, "cohesive_energy_eV_per_atom": 5.98, "band_gap_eV": 0.0, "states_at_fermi_level_per_eV_per_atom": 0.46, "unenhanced_sommerfeld_coefficient_mJ_per_K2_per_mol_of_atoms": 1.08, "density_g_per_cm3": 13.68, "volume_Å3_per_atom": 18.33, "magnetic_order": "none", "formation_energy_with_spin_orbit_eV_per_atom": -1.083, "band_gap_with_spin_orbit_eV": 0.0, "states_at_fermi_level_with_spin_orbit_per_eV_per_atom": 0.48, "dimensions_of_bonding": 3, "is_polar": true, "nearest_neighbours_Å": {"Pt–P": 2.3, "La–Pt": 3.02}, "neighbours": {"La": "12 Pt (4 at 3.02, 4 at 3.34 and 4 at 3.51 Å) and 4 P at 3.22 Å", "Pt1": "1 P at 2.30 Å, 4 Pt at 2.84 Å and 4 La at 3.02 Å", "Pt2": "2 P at 2.38 Å (118° apart), 6 Pt (2 at 2.84 and 4 at 2.89 Å) and 4 La (2 at 3.34 and 2 at 3.51 Å)", "P": "5 Pt (1 at 2.30 and 4 at 2.38 Å) and 4 La at 3.22 Å"}, "lowest_mixture_of_other_formulas": [{"formula": "La2Pt8P", "space_group": "Amm2", "share_of_atoms": 0.55, "formation_energy_eV_per_atom": -1.026, "structure_is_by_analogy": true}, {"formula": "La2Pt4P3", "space_group": "I-4m2", "share_of_atoms": 0.45, "formation_energy_eV_per_atom": -1.27, "structure_is_by_analogy": true}], "energy_above_that_mixture_meV_per_atom": 24}, "measured": ["Measured on LaPt3P (antiperovskite-based tetragonal, P4/nmm): band gap 0 eV (a metal, no gap)."], "notes_on_the_results": {"notes": ["Through its 4 P, La shares edges with 4 La, and corners with 4 La (La–P–La 128°). That count leaves out Pt.", "The crystal lies 33 meV per atom above another structure of this formula, one from our own calculations in space group P4/nmm. That structure has a formation energy of −1.145 eV per atom and 18.5 Å³ per atom, and is listed with 10 atoms in its primitive cell. On its own mesh of k-points, that structure's gap is zero in r²SCAN.", "The relaxed crystal is itself among the listed phases, one from Alexandria.", "No lower state came from starting with parallel spins."]}, "run_times": {"relaxation_and_ground_state": ["The learned potential PET-MAD, first guess at the structure, which DFT may not use (5 atoms): 16 s on 4 vCPUs (AMD EPYC).", "Our DFT code, r²SCAN single point, 5 runs (5 atoms): from 6 s (400 k-points, spin-polarised, light settings) to 9 s (128 k-points, spin-polarised) on 4 vCPUs, summing to 37 s.", "Our DFT code, r²SCAN relaxation (5 atoms, 400 k-points, 5 steps): 18 s on 4 vCPUs (Intel Xeon Platinum 8175M).", "Our DFT code, r²SCAN single point with band energies (5 atoms, 512 k-points, bands at 210 k-points): 11 s on 4 vCPUs (AMD EPYC 9R45).", "Our DFT code, r²SCAN single point with density of states (5 atoms, 243 k-points, 1,944-point k-mesh for the density of states): 8 s on 4 vCPUs (AMD EPYC 9R45).", "Our DFT code, r²SCAN+SOC single point with density of states (5 atoms, 243 k-points, 1,944-point k-mesh for the density of states): 10 s on 16 vCPUs (AMD EPYC).", "Together these used 8.7 vCPU-minutes."]}}